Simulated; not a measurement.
{"formula": "VO3", "space_group": "C2/m", "property": "electric field gradients and quadrupole couplings", "method": {"name": "r²SCAN+rVV10", "program": "dft", "known_error": "In our tests on 74 crystals, none a known magnet or with a U, 83 quadrupole couplings lay typically 10% from the measured ones, but small ones can be far off, and in four salts with nearly degenerate d orbitals Fe's Mössbauer splittings were mostly 1.6 to 3 times too large."}, "notes": ["The gradients are for atoms at rest. Vzz is the tensor's principal value of largest size. A coupling is the size of eQVzz/h, for the isotope's tabulated quadrupole moment Q (Stone, IAEA, INDC(NDS)-0833, 2021). A site's number counts its element's sites in the structure's order.", "The gradients are those of the magnetic state, whose order, uneven filling of the orbitals or slight distortion can give a site a gradient or an asymmetry that the structure's symmetry forbids. Where it makes a site's atoms differ, the largest is given. An NQR line leaves out the hyperfine field of that order, which would split it.", "The remaining notes are on the crystal's structure and ground state.", "Where the moments lie on non-metals, the gap in r²SCAN+rVV10 can be far narrower than a hybrid functional's.", "r²SCAN+rVV10 can choose the wrong magnetic order, or give one to a crystal that really has none."], "caution": "Some of these results are doubtful; see the notes after them.", "structure": {"cell": {"a": 11.617, "b": 3.59, "c": 10.472, "beta": 94.16}, "sites": [["V", "4i", 0.0751, 0, 0.1486], ["V", "4i", 0.2161, 0, 0.8491], ["O", "4i", 0.0728, 0, 0.2972], ["O", "4i", 0.0744, 0, 0.9096], ["O", "4i", 0.1948, 0, 0.7008], ["O", "4i", 0.2468, 0, 0.1103], ["O", "4i", 0.3879, 0, 0.8819], ["O", "4i", 0.4518, 0, 0.4746]], "relaxed_in": "r²SCAN+rVV10", "starting_structure": "a calculated one from the Alexandria database"}, "values": {"sites": {"V1": {"Vzz_1e21_V_per_m2": -2.17, "asymmetry": 0.82, "Vzz_axis": "towards a neighbouring O", "isotope": "51V", "quadrupole_coupling_size_MHz": 2.73, "highest_NQR_line_MHz": 0.543}, "V2": {"Vzz_1e21_V_per_m2": -1.14, "asymmetry": 0.17, "Vzz_axis": "at 21° to its shortest bond (to O)", "isotope": "51V", "quadrupole_coupling_size_MHz": 1.44, "highest_NQR_line_MHz": 0.307}, "O1": {"Vzz_1e21_V_per_m2": -2.74, "asymmetry": 0.13, "isotope": "17O", "quadrupole_coupling_size_MHz": 1.69, "highest_NQR_line_MHz": 0.506}, "O2": {"Vzz_1e21_V_per_m2": -4.48, "asymmetry": 0.1, "isotope": "17O", "quadrupole_coupling_size_MHz": 2.78, "highest_NQR_line_MHz": 0.831}, "O3": {"Vzz_1e21_V_per_m2": -2.25, "asymmetry": 0.26, "isotope": "17O", "quadrupole_coupling_size_MHz": 1.39, "highest_NQR_line_MHz": 0.411}, "O4": {"Vzz_1e21_V_per_m2": -5.21, "asymmetry": 0.59, "isotope": "17O", "quadrupole_coupling_size_MHz": 3.23, "highest_NQR_line_MHz": 0.913}, "O5": {"Vzz_1e21_V_per_m2": -6.81, "asymmetry": 0.48, "isotope": "17O", "quadrupole_coupling_size_MHz": 4.22, "highest_NQR_line_MHz": 1.22}, "O6": {"Vzz_1e21_V_per_m2": 14.2, "asymmetry": 0.01, "isotope": "17O", "quadrupole_coupling_size_MHz": 8.81, "highest_NQR_line_MHz": 2.64}}}, "ground_state": {"method": "r²SCAN+rVV10", "program": "dft", "energy_above_hull_meV_per_atom": 48, "magnetic_order": "antiferromagnetic"}, "notes_on_the_results": {"notes": ["By Löwdin's projections, V1's d orbitals hold 3.23 electrons, and dxy + dx²−y² − (dxz + dyz)/2 − dz² is −0.40, with z along the axis of Vzz; V2's d orbitals hold 3.23 electrons, and dxy + dx²−y² − (dxz + dyz)/2 − dz² is −0.35, with z along the axis of Vzz. These counts move charge from anions to cations, so they compare only between sites with like neighbours, and to about 0.03 electron. A positive imbalance makes Vzz more positive, but uneven p orbitals, which aren't counted, often outweigh it.", "Where the asymmetry is near 1, Vzz's sign and axis say little.", "The remaining notes are on the crystal's structure and ground state.", "Learned potentials relaxed some other structures of this formula and put them higher, and DFT didn't calculate them, so one may still be lower."]}, "run_times": {"this_property": ["r²SCAN+rVV10 single point with electric field gradients (32 atoms, 96 k-points, spin-polarised): 37 s on 16 vCPUs (AMD EPYC).", "r²SCAN+rVV10 single point (32 atoms, 96 k-points, spin-polarised): 57 s on 16 vCPUs (AMD EPYC).", "Together these used 25 vCPU-minutes."]}}